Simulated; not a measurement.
{"formula": "Sr4Ag2In", "space_group": "R-3m", "property": "plasma frequency and Fermi velocity", "method": {"name": "r²SCAN", "program": "The DFT code and BoltzTraP2 26.3.1", "known_error": "In our tests on 28 metals, its plasma frequencies missed the measured ones by 13% in the median and were mostly too high, most of all in the magnets Fe and FeSn, at 1.7 and 2.6 times the measured."}, "notes": ["BoltzTraP2 interpolated the bands from 663 irreducible k-points. The sums over the Fermi surface are at 300 K, without spin–orbit coupling. The plasma frequency is Drude's, unscreened. All electrons are taken to have one mean free path λ, which isn't calculated. Correlations that make electrons heavier are left out."], "values": {"plasma_frequency_eV": 2.6, "rms_fermi_velocity_1e5_m_per_s": 3.87, "resistivity_times_mean_free_path_1e-16_ohm_m2": 30.7, "lowest_plasma_frequency_eV": 2.6, "highest_plasma_frequency_eV": 2.61, "resistivity_times_mean_free_path_along_best_axis_1e-16_ohm_m2": 28.8, "resistivity_times_mean_free_path_along_worst_axis_1e-16_ohm_m2": 31.8}, "structure": {"cell": {"a": 5.606, "c": 26.98}, "sites": [["Sr", "6c", 0, 0, 0.1256], ["Sr", "6c", 0, 0, 0.3764], ["Ag", "6c", 0, 0, 0.2513], ["In", "3a", 0, 0, 0]], "relaxed_in": "r²SCAN", "starting_structure": "a calculated one from the Alexandria database"}, "ground_state": {"method": "r²SCAN", "program": "dft", "energy_above_hull_meV_per_atom": 69, "magnetic_order": "none"}, "notes_on_the_results": {"notes": ["The plasma frequency is 2.60 eV in the ab plane and 2.61 along c, with a root mean square of 2.60. On their own k-mesh, these sums have 0.60 states per eV and atom at the Fermi level.", "The resistivity times λ is 31.8 × 10⁻¹⁶ Ω m² in the ab plane and 28.8 along c, with a harmonic mean of 30.7."]}, "run_times": {"this_property": ["r²SCAN single point with band energies, 2 runs (7 atoms, 196 k-points): 17 s (bands at 42 k-points) and 23 s (bands at 98 k-points) on 4 vCPUs (AMD EPYC).", "r²SCAN single point with band energies, 5 runs (7 atoms, 196 k-points): from 11 s (bands at 320 k-points) to 16 s (bands at 266 k-points) on 16 vCPUs (AMD EPYC), summing to 70 s.", "BoltzTraP2, band interpolation and Boltzmann transport, 4 runs (7 atoms, 4 bands): from 2 s (42 irreducible k-points) to 4 s (663 irreducible k-points) on 4 vCPUs (Intel Xeon), summing to 13 s.", "Together these used 22 vCPU-minutes."]}}